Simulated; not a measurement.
{"formula": "PtAu2Al6", "space_group": "Immm", "property": "electric field gradients and quadrupole couplings", "method": {"name": "r²SCAN", "program": "dft", "known_error": "These runs use's own PAW data, which differ from the ground state's."}, "notes": ["The gradients are for atoms at rest. Vzz is the tensor's principal value of largest size. A coupling is the size of eQVzz/h, for the isotope's tabulated quadrupole moment Q (Stone, IAEA, INDC(NDS)-0833, 2021). A site's number counts its element's sites in the structure's order.", "Spin–orbit coupling is left out, which can move the gradients at and beside Pt and Au. In our tests it moved some heavy elements' by next to nothing, and Bi's in Bi₂Se₃ by over half.", "We haven't compared a gradient at Pt with measurement, so the known error doesn't cover it."], "caution": "Some of these results are doubtful; see the notes after them.", "structure": {"cell": {"a": 4.23, "b": 5.969, "c": 12.698}, "sites": [["Pt", "2a", 0, 0, 0], ["Au", "4i", 0, 0, 0.3333], ["Al", "4h", 0, 0.2594, 0.5], ["Al", "8l", 0, 0.2454, 0.1631]], "relaxed_in": "r²SCAN", "starting_structure": "a calculated one from the Alexandria database"}, "values": {"sites": {"Pt": {"Vzz_1e21_V_per_m2": 2.05, "asymmetry": 0.24}, "Au": {"Vzz_1e21_V_per_m2": 0.91, "asymmetry": 0.37, "Vzz_axis": "along c", "isotope": "197Au", "quadrupole_coupling_size_MHz": 12.0, "highest_NQR_line_MHz": 6.14}, "Al1": {"Vzz_1e21_V_per_m2": -1.07, "asymmetry": 0.91, "isotope": "27Al", "quadrupole_coupling_size_MHz": 3.79, "highest_NQR_line_MHz": 1.02}, "Al2": {"Vzz_1e21_V_per_m2": -1.04, "asymmetry": 0.05, "isotope": "27Al", "quadrupole_coupling_size_MHz": 3.67, "highest_NQR_line_MHz": 1.1}}}, "ground_state": {"method": "r²SCAN", "program": "dft", "energy_above_hull_meV_per_atom": 0, "magnetic_order": "none"}, "notes_on_the_results": {"notes": ["At Au, a coarser mesh of k-points changes the gradient by 17%.", "By Löwdin's projections in the DFT code, Au's d orbitals hold 9.51 electrons, and dxy + dx²−y² − (dxz + dyz)/2 − dz² is 0.00, with z along the axis of Vzz. These counts move charge from anions to cations, so they compare only between sites with like neighbours, and to about 0.03 electron. A positive imbalance makes Vzz more positive, but uneven p orbitals, which aren't counted, often outweigh it.", "The gradient at Pt is what is left of large parts that cancel.", "The gradient at Au is less sure than the known error says. Those of linear gold(I) were 11 to 38% too small, and those of square-planar gold(III) up to 1.9 mm/s off, most of all where the measured one is near zero.", "At Pt, Al1 and Al2, a coarser mesh of k-points may change the gradient by up to a quarter, or by 0.04 × 10²¹ V/m² where it is small.", "Where the asymmetry is near 1, Vzz's sign and axis say little."]}, "run_times": {"this_property": ["r²SCAN single point with electric field gradients (9 atoms, 2,560 k-points): 1.8 min on 4 vCPUs (Intel Xeon).", "r²SCAN single point with electric field gradients on a coarser k-mesh as a check (9 atoms, 1,125 k-points): 27 s on 4 vCPUs (Intel Xeon).", "r²SCAN single point (9 atoms, 540 k-points): 19 s on 4 vCPUs (AMD EPYC).", "Together these used 10 vCPU-minutes."]}}